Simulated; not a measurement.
{"formula": "Y3Ag3TeS8", "space_group": "R-3m", "property": "lattice thermal conductivity", "of": {"temperature_K": 300}, "method": {"name": "the phonons' Boltzmann equation with three-phonon, four-phonon and isotope scattering, and wave-like tunnelling between branches, on forces from r²SCAN", "program": "The DFT code, phono3py 4.13 and FourPhonon 1.3, with our own scripts for the force constants", "known_error": "In our tests near 300 K, some in PBEsol, crystals that were too anharmonic for this method or had imaginary modes came out at 0.3 to 4 times the measured value."}, "notes": ["The crystal is taken as perfectly ordered, and any mixing of its elements on one kind of site, as in a solid solution, would usually lower the conductivity, and greatly if their masses differ widely.", "An element's sites are numbered in the order in which the structure lists them.", "Wavevectors q are in the reciprocal axes of the conventional cell.", "The values leave out spin–orbit coupling.", "The remaining notes are on the crystal's structure and ground state.", "r²SCAN puts Cu's and Ag's filled d levels too high, so such a compound's gap is typically 0.6 to 1.1 eV too narrow, and can close."], "caution": "Some of these results are doubtful; see the notes after them.", "structure": {"cell": {"a": 7.95, "c": 18.737}, "sites": [["Ag", "9d", 0.5, 0, 0.5], ["Y", "9e", 0.5, 0, 0], ["Te", "3a", 0, 0, 0], ["S", "6c", 0, 0, 0.2542], ["S", "18h", 0.1614, 0.8386, 0.0786]], "relaxed_in": "r²SCAN", "starting_structure": "a calculated one from the Alexandria database"}, "values": {"conductivity_W_per_m_K": null}, "ground_state": {"method": "r²SCAN", "program": "dft", "energy_above_hull_meV_per_atom": 51, "magnetic_order": "none"}, "notes_on_the_results": {"notes": ["The conductivity isn't settled, since at 300 K the calculated widths of its phonons are on average 30.7% of their frequencies, counting none as over 100%, and we trust this perturbation theory only up to 8%. Without four-phonon scattering, whose calculated rates are unsure once they are so high, the mean width would be 13.9%. The fitted force constants give no imaginary phonon.", "The solution itself came to 0.50 W/(m K), as a mean over directions. That and the figures below may be far off, and count as no values. In our tests, crystals that were too anharmonic mostly came out at 0.4 to 0.9 times their measured conductivities, but CuI at 4 times. The force constants were fitted to the forces in 84 randomly displaced supercells, with Born charges found by perturbation theory with r²SCAN.", "By direction, the solution came to 0.61 W/(m K) in the plane of a and b, and 0.28 along c.", "The heat capacity is 1.71 MJ/(m³ K). In displacements as large as classical thermal motion's, the cubic forces are 20% of the harmonic ones. The strongest bonds set that figure, which says little of a loosely held atom. Over all the modes, most of which carry little heat, the phonons' widths are on average 30.7% of their frequencies, and would be 13.9% without four-phonon scattering. Four-phonon collisions make 35% of the scattering of those that carry the heat.", "Half of the heat is carried by phonons below 126 cm⁻¹, and nine tenths below 230, in a spectrum that reaches 309. Half is carried by free paths of over 0.70 nm, in modes that hold 6.0% of the heat capacity. Half is carried by phonons that are faster than 1.7 km/s, and half by those that live longer than 0.42 ps. These medians follow whichever modes still carry the heat, so more scattering can raise them. Those figures are of the mean over directions. In the worst one, half of the heat is carried by modes that hold 5.4% of the heat capacity, and the carriers' velocities have a median component that way of 0.78 km/s, and their lifetimes a median of 0.24 ps. In the best, those are 3.3%, 1.4 km/s and 0.45 ps.", "By frequency, 68% of the heat is carried below 150 cm⁻¹, and from there, in steps of 50 cm⁻¹, the shares are 13, 13 and 6%. By branch, counted from the lowest at each wavevector, the first 6 carry 2, 1, 1, 1, 1 and 1%, and the other 39 together 94%.", "These are the 8 modes with the largest shares of the heat on this mesh of 441 wavevectors, each with its number of equivalent wavevectors, its frequency, speed and lifetime, and their joint share: branch 18 at q = (1/7, 2/7, 1), ×12, 127 cm⁻¹, 2.6 km/s, 1.0 ps, 1.5%; branch 18 at q = (1/7, 2/7, 1/3), ×12, 126 cm⁻¹, 2.4 km/s, 0.96 ps, 1.3%; branch 18 at q = (1/7, 1/7, 4/3), ×12, 111 cm⁻¹, 2.7 km/s, 0.77 ps, 1.3%; branch 18 at q = (1/7, 2/7, 2/3), ×12, 127 cm⁻¹, 2.5 km/s, 0.86 ps, 1.2%; branch 18 at q = (1/7, 2/7, 4/3), ×12, 127 cm⁻¹, 2.4 km/s, 0.87 ps, 1.1%; branch 18 at q = (1/7, 1/7, 2/3), ×12, 112 cm⁻¹, 2.5 km/s, 0.71 ps, 1.0%; branch 18 at q = (1/7, 1/7, 1), ×12, 112 cm⁻¹, 2.6 km/s, 0.64 ps, 1.0%; branch 18 at q = (1/7, 1/7, 1/3), ×12, 113 cm⁻¹, 2.4 km/s, 0.78 ps, 1.0%. The modes nearest Γ also stand for the longer waves that the mesh misses, so their shares, and those of the lowest frequencies, depend on the mesh. The four-phonon rates are sampled at random, so the lifetime and share of a mode that is scattered mostly that way can be far off.", "It would be 24% higher without four-phonon scattering, the same with one isotope of each element, and the same by relaxation times. Tunnelling between modes gives 68% of it, or 0.34 W/(m K), which is left out of the shares of the heat above. In grains of 100 nm, whose walls scatter every phonon, it is 0.50 W/(m K), or 100% as much. That includes 0.34 W/(m K) of tunnelling, which was calculated again with the walls' scattering added to the modes' widths. Of the heat in those grains, tunnelling aside, half is carried below 126 cm⁻¹ and nine tenths below 230, and the lowest three branches carry 4%. With tunnelling, the conductivity within such a grain is 0.61 W/(m K) along a, 0.61 along b and 0.28 along c. Tunnelling isn't calculated again for the mean values without four-phonon scattering and with one isotope of each element, but is held at 0.34 W/(m K).", "By the fitted force constants, the lowest optical mode at Γ is 19 cm⁻¹, moving the atoms mostly perpendicular to c, with 97% of its kinetic energy on Ag; and the lowest mode of the waves that double the cell, at q = (0, 0, 3/2), is 22 cm⁻¹, moving the atoms mostly perpendicular to c, with 41% of its kinetic energy on Y, 35% on S (26% on S2) and 24% on Te. Under 40 cm⁻¹ the fit can be off by tens of cm⁻¹, and can hide a weak instability. A mode can be low because its atoms are heavy, so these shares needn't show which atom is held most loosely.", "At 300 K its phonons are strongly damped. Heat then also shifts their frequencies, which is left out, and can change the value by a third or more.", "A separate calculation of its harmonic spectrum, by frozen waves, found no imaginary mode at its own wavevectors."]}, "run_times": {"this_property": ["Drawing of randomly displaced supercells: 2 s on 4 vCPUs (AMD EPYC).", "r²SCAN single point, 88 runs: from 7 s (60 atoms, 4 k-points) to 41 s (75 atoms, 12 k-points) on 16 vCPUs, summing to 24 min.", "r²SCAN DFPT permittivity and Born charges with their ground state (15 atoms, 50 k-points, further k-points of its own for the field's response): 22 s on 16 vCPUs (AMD EPYC).", "phono3py and FourPhonon, phonon Boltzmann transport with three-phonon scattering and randomly sampled four-phonon processes, after a fit of force constants to given forces (15 atoms, 441 three-phonon q-points): 3.4 min on 16 vCPUs (AMD EPYC).", "Together these used 7.3 vCPU-hours."]}}